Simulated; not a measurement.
{"formula": "PbCo3(CO3)4", "space_group": "R32", "property": "refractive index and optical absorption", "method": {"name": "r²SCAN+U by independent particles, moved to HSE06's gap, without excitons, local fields, phonons or spin–orbit coupling", "program": "dft", "known_error": "We have no test on magnets, and in our tests on 54 other crystals with direct gaps over 1.2 eV, it missed the refractive index measured below the gap by 3% on average."}, "notes": ["In a magnet one shift for all transitions is crude, and those within an ion's own shell, which colour many such crystals, are missing. If p, d or f levels of Pb form a band edge, spin–orbit coupling mixes them, which can brighten a weak or forbidden transition, though not one that parity forbids, and can shrink the spread between polarisations.", "The onsets share the error of HSE06's gap. In our tests on 44 magnetic insulators of 3d metals, HSE06 missed the measured gap, mostly an edge of absorption, by 0.7 eV on average, and was usually too wide.", "Coordinates of k are in the reciprocal axes of the conventional cell.", "The remaining notes are on the crystal's structure and ground state.", "In our tests on oxides, the gap in r²SCAN with a U missed measured ones by 0.5 eV on average, and was about as often too wide as too narrow.", "r²SCAN+U can choose the wrong magnetic order, or give one to a crystal that really has none."], "caution": "Some of these results are doubtful; see the notes after them.", "structure": {"cell": {"a": 9.641, "c": 7.995}, "sites": [["Pb", "3a", 0, 0, 0], ["Co", "9d", 0.545, 0, 0], ["C", "3b", 0, 0, 0.5], ["C", "9e", 0.4535, 0, 0.5], ["O", "9e", 0.5879, 0, 0.5], ["O", "9e", 0.8662, 0, 0.5], ["O", "18f", 0.0104, 0.2122, 0.1899]], "relaxed_in": "r²SCAN+U (U = 2.3 eV on Co)", "starting_structure": "a calculated one from the Alexandria database"}, "values": {"refractive_index_at_long_wavelengths": 1.84, "electronic_permittivity": 3.39, "refractive_index_at_589_nm": 1.87, "refractive_index_at_589_nm_by_polarisation": {"across c": 1.94, "along c": 1.72}, "birefringence_at_long_wavelengths": 0.204, "birefringence_at_589_nm": 0.218, "abbe_number": 38, "onset_of_direct_absorption_at_1_per_μm_eV": 4.53, "onset_above_band_gap_eV": 0.09, "onset_of_direct_absorption_at_10_per_μm_eV": 5.73, "direct_absorption_at_589_nm_per_μm": 0, "efficiency_of_an_ideal_solar_cell_0.5_μm_thick_by_direct_absorption_percent": 0.0}, "ground_state": {"method": "r²SCAN+U", "program": "dft", "energy_above_hull_meV_per_atom": 34, "magnetic_order": "ferrimagnetic", "kind_of_order_is_decided_in_this_method": false}, "notes_on_the_results": {"notes": ["Every transition is moved up by 1.00 eV, which makes the least direct gap 4.49 eV, as in HSE06. The band gap in HSE06 is 4.44 eV, and without phonons nothing is absorbed between the two.", "The transition across r²SCAN+U's least direct gap, at the zone-boundary point k = (0.5, 0.5, 0), is forbidden or nearly so: its Kane energy 2|p|²/m is under 0.01 eV. The first transition at that point whose mean Kane energy is 1 eV or more lies 2.03 eV higher.", "Some polarisation reaches 1 per μm at 4.52 eV, and at 4.68 eV all of them do, a spread of 0.16 eV. By axis, it is first reached at 4.53 eV across c and 4.68 eV along c.", "Up to 11 eV, the mean ε₂, smoothed by 0.1 eV, has a peak of 4.4 at 7.9 eV.", "The order of its spins splits polarisations that the given structure makes alike, so the spread of the onsets is unsure, and the birefringence may owe something to that order.", "The remaining notes are on the crystal's structure and ground state.", "The magnetic order is undecided, since the lowest states are too close to rank with confidence.", "The gap depends on the order: in r²SCAN+U and on the same k-points, another state, with opposed spins and no net moment, has a gap that is 0.17 eV wider."]}, "run_times": {"this_property": ["HSE06 single point with band energies (20 atoms, 3×3×3 k-mesh, bands at 6 k-points, spin-polarised): 2.7 min on 16 vCPUs (Intel Xeon).", "r²SCAN+U single point with independent-particle optics (20 atoms, 6×6×6 k-mesh, 144 bands, k·p interpolation between the k-points, spin-polarised): 2.9 min on 16 vCPUs (Intel Xeon).", "r²SCAN+U single point with independent-particle optics (20 atoms, 6×6×6 k-mesh, 1 k-point for the optics, 45 empty bands, spin-polarised): 3.0 min on 16 vCPUs (Intel Xeon).", "Together these used 2.3 vCPU-hours."]}}